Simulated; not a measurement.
{"formula": "CsScH2As2O8", "space_group": "P-1", "property": "elastic stiffness", "method": {"name": "r²SCAN, from the stresses under strains of about 1% with the atoms relaxed, at 0 K", "program": "dft", "known_error": "In our tests of r²SCAN on semiconductors and insulators without moments, the bulk modulus was typically 6% from the measured one (167 crystals), and the shear modulus 4%, mostly too high (57)."}, "notes": ["The constants are the independent ones, in Voigt's notation, with x along a and y in the plane of a and b.", "The first three moduli are a polycrystal's, as Hill's means of Reuss's and Voigt's bounds, and they give the sound speeds and the Debye temperature. The hydrostatic bulk modulus is a single crystal's, in the limit of zero pressure. The minimum conductivity is Cahill's estimate of what vibrations alone would carry in the same solid fully disordered, at high temperature, and isn't the crystal's.", "An elastically stable crystal can still have unstable vibrations.", "The remaining notes are on the crystal's structure and ground state.", "The gap in r²SCAN is typically 20 to 30% too narrow, by our tests."], "structure": {"cell": {"a": 7.513, "b": 9.413, "c": 10.084, "alpha": 65.41, "beta": 70.81, "gamma": 70.26}, "sites": [["Cs", "1a", 0, 0, 0], ["Cs", "2i", 0.1252, 0.1652, 0.5273], ["Sc", "1h", 0.5, 0.5, 0.5], ["Sc", "2i", 0.2952, 0.278, 0.0557], ["H", "2i", 0.1036, 0.7353, 0.7444], ["H", "2i", 0.2252, 0.5529, 0.2884], ["H", "2i", 0.4235, 0.9554, 0.7724], ["As", "2i", 0.0455, 0.4445, 0.7807], ["As", "2i", 0.4077, 0.649, 0.7845], ["As", "2i", 0.4184, 0.8775, 0.2327], ["O", "2i", 0.0658, 0.3692, 0.2145], ["O", "2i", 0.0957, 0.307, 0.9411], ["O", "2i", 0.1035, 0.63, 0.2616], ["O", "2i", 0.2091, 0.7903, 0.7174], ["O", "2i", 0.2403, 0.4565, 0.6404], ["O", "2i", 0.2429, 0.0485, 0.2071], ["O", "2i", 0.3248, 0.5104, 0.9396], ["O", "2i", 0.3502, 0.7357, 0.3933], ["O", "2i", 0.3856, 0.0743, 0.7506], ["O", "2i", 0.4374, 0.4248, 0.3482], ["O", "2i", 0.4803, 0.8187, 0.0854], ["O", "2i", 0.4886, 0.2359, 0.1885]], "relaxed_in": "r²SCAN", "starting_structure": "a measured one from the Crystallography Open Database"}, "values": {"bulk_modulus_GPa": 45.1, "shear_modulus_GPa": 22.8, "young_modulus_GPa": 58.6, "poisson_ratio": 0.28, "elastically_stable": true, "elastic_constants_GPa": {"C11": 65.2, "C12": 26.9, "C13": 25.9, "C22": 95.7, "C23": 36.8, "C33": 77.5, "C44": 28.7, "C55": 20.8, "C66": 22.7, "C14": 4.3, "C15": 2.0, "C16": 2.8, "C24": -14.8, "C25": 1.2, "C26": 5.8, "C34": -6.4, "C35": 4.7, "C36": -1.3, "C45": -1.7, "C46": 1.7, "C56": 6.0}, "density_g_per_cm3": 3.83, "hydrostatic_bulk_modulus_GPa": 43.7, "bulk_modulus_bounds_GPa": [43.7, 46.4], "shear_modulus_bounds_GPa": [21.3, 24.4], "universal_anisotropy_index": 0.77, "bulk_over_shear_modulus": 1.97, "young_moduli_along_x_y_z_GPa": [50.9, 65.5, 57.1], "linear_compressibilities_along_x_y_z_per_TPa": [10.2, 5.36, 7.29], "longitudinal_sound_speed_km_per_s": 4.44, "transverse_sound_speed_km_per_s": 2.44, "mean_sound_speed_km_per_s": 2.72, "debye_temperature_K": 335, "minimum_lattice_thermal_conductivity_W_per_m_K": 0.89}, "ground_state": {"method": "r²SCAN", "program": "dft", "energy_above_hull_meV_per_atom": 0, "magnetic_order": "none"}, "run_times": {"this_property": ["r²SCAN relaxation in a fixed cell for the elastic constants, 13 runs (42 atoms, 36 k-points): from 50 s (4 steps) to 2.4 min (6 steps) on 16 vCPUs (Intel Xeon), summing to 20 min."]}}